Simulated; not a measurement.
{"formula": "CdPd2PtO6", "space_group": "Cmmm", "property": "electric field gradients and quadrupole couplings", "method": {"name": "r²SCAN", "program": "dft", "known_error": "In our tests on 74 crystals, 83 quadrupole couplings of various elements lay typically 10% from the measured ones, and within 25% four times in five, though small ones can be far off."}, "notes": ["The gradients are for atoms at rest. Vzz is the tensor's principal value of largest size. A coupling is the size of eQVzz/h, for the isotope's tabulated quadrupole moment Q (Stone, IAEA, INDC(NDS)-0833, 2021). A site's number counts its element's sites in the structure's order.", "Spin–orbit coupling is left out, which can move the gradients at and beside Pt. In our tests it moved some heavy elements' by next to nothing, and Bi's in Bi₂Se₃ by over half."], "caution": "Some of these results are doubtful; see the notes after them.", "structure": {"cell": {"a": 7.213, "b": 10.167, "c": 3.158}, "sites": [["Cd", "2a", 0, 0, 0], ["Pd", "4f", 0.25, 0.25, 0.5], ["Pt", "2b", 0.5, 0, 0], ["O", "4j", 0, 0.1636, 0.5], ["O", "8p", 0.2039, 0.3721, 0]], "relaxed_in": "r²SCAN", "starting_structure": "a calculated one from the Open Quantum Materials Database"}, "values": {"sites": {"Cd": {"Vzz_1e21_V_per_m2": -10.6, "asymmetry": 0.85}, "Pd": {"Vzz_1e21_V_per_m2": null}, "Pt": {"Vzz_1e21_V_per_m2": null}, "O1": {"Vzz_1e21_V_per_m2": -13.8, "asymmetry": 0.57, "Vzz_axis": "along c", "isotope": "17O", "quadrupole_coupling_size_MHz": 8.56, "highest_NQR_line_MHz": 2.43}, "O2": {"Vzz_1e21_V_per_m2": -10.9, "asymmetry": 0.03, "Vzz_axis": "at 72° to its shortest bond (to Pt)", "isotope": "17O", "quadrupole_coupling_size_MHz": 6.76, "highest_NQR_line_MHz": 2.03}}}, "ground_state": {"method": "r²SCAN", "program": "dft", "energy_above_hull_meV_per_atom": 36, "magnetic_order": "none"}, "notes_on_the_results": {"notes": ["In 10²¹ V/m², Vzz comes out as −5.94 (asymmetry 0.49) at Pd and +11.5 (asymmetry 0.10) at Pt. That isn't given as a value, since it's what is left of large parts that cancel, on which our codes have disagreed.", "By Löwdin's projections, O1's p orbital along the axis of Vzz holds 1.89 electrons, and the two across it 1.56 each on average; O2's p orbital along the axis of Vzz holds 1.81 electrons, and the two across it 1.54 each on average. These counts move charge from anions to cations, so they compare only between sites with like neighbours, and to about 0.03 electron. In our tests such counts followed large changes of a gradient, but not always those of about 10%.", "At Cd, a coarser mesh of k-points may change the gradient by up to a quarter, or by 0.04 × 10²¹ V/m² where it is small.", "Where the asymmetry is near 1, Vzz's sign and axis say little.", "The remaining notes are on the crystal's structure and ground state.", "The ground state's bands, in r²SCAN, touch or overlap only slightly, and that functional can close a real gap.", "Spin–orbit coupling takes the ground state's density of states at the Fermi level from 0.12 to 0.15 per eV per atom."]}, "run_times": {"this_property": ["r²SCAN single point with electric field gradients, 2 runs (10 atoms): 7 s (1,600 k-points) and 33 s (3,328 k-points) on 16 vCPUs.", "r²SCAN single point (10 atoms, 784 k-points): 29 s on 4 vCPUs (Intel Xeon).", "Together these used 13 vCPU-minutes."]}}